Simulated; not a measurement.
{"formula": "VOF2", "space_group": "P1", "property": "magnetic ground state among collinear orders", "method": {"name": "r²SCAN+U (U = 1 eV on V)", "program": "dft", "known_error": "On oxides and halides with a U in our tests, it told rightly whether a magnet has a net moment or is an antiferromagnet in 158 of 184, missed measured ordered moments by 0.3 μB on average, and gave an order to 10 of 11 that really have none. Its competing phases and elements may have used any of our builds. Put on one zero, their energies agreed within 0.13 meV per atom in nine of ten, but about one magnetic run in fifty ended in another state."}, "notes": ["The moments are spins alone, and a site's is that within a sphere whose radius is about 0.4 of its atom's shortest bond.", "A label such as V1 counts that element's sites, in the structure's order.", "In our tests on five chlorides and bromides, the gap in r²SCAN with a U was up to 1.5 eV too narrow. We have tested no fluoride, whose gap may be several eV too narrow.", "A U can give moments to a compound with one d electron that really has none, as it does the metal SrVO₃, and VO₂, whose ions really pair."], "caution": "Some of these results are doubtful; see the notes after them.", "values": {"magnetic_order": "ferrimagnetic", "kind_of_order_is_decided_in_this_method": true, "net_moment_μB_per_formula_unit": 0.33, "magnetisation_T": 0.078, "site_moments_μB": {"V1": -0.74, "V2": 0.7, "V3": 0.74, "V4": 0.78, "V5": -0.74, "V6": 0.81, "O1": -0.12, "O2": 0.12, "O3": -0.15, "O4": -0.15, "O5": 0.11, "O6": -0.12}, "list_of_orders": [{"order": "the ground state's order (spins opposed in none of the V2–V4 pairs at 3.51 Å, all of the V1–V6 pairs at 3.62 Å, all of the V3–V5 pairs at 3.62 Å, all of the V2–V5 pairs at 3.63 Å, all of the V1–V3 pairs at 3.63 Å and all of the V1–V6 pairs at 3.65 Å)", "energy_meV_per_magnetic_atom": -3.4}, {"order": "spins opposed in none of the V2–V4 pairs at 3.51 Å, all of the V1–V6 pairs at 3.62 Å, all of the V3–V5 pairs at 3.62 Å, all of the V2–V5 pairs at 3.63 Å, all of the V1–V3 pairs at 3.63 Å and none of the V1–V6 pairs at 3.65 Å", "energy_meV_per_magnetic_atom": -3.2}, {"order": "spins opposed in none of the V2–V4 pairs at 3.51 Å, none of the V1–V6 pairs at 3.62 Å, all of the V3–V5 pairs at 3.62 Å, all of the V2–V5 pairs at 3.63 Å, all of the V1–V3 pairs at 3.63 Å and none of the V1–V6 pairs at 3.65 Å", "energy_meV_per_magnetic_atom": -2.8}, {"order": "parallel spins", "energy_meV_per_magnetic_atom": 0}, {"order": "spins opposed in all of the V2–V4 pairs at 3.51 Å, all of the V1–V6 pairs at 3.62 Å, all of the V3–V5 pairs at 3.62 Å, all of the V2–V5 pairs at 3.63 Å, all of the V1–V3 pairs at 3.63 Å and all of the V1–V6 pairs at 3.65 Å", "energy_meV_per_magnetic_atom": 15.0}]}, "structure": {"cell": {"a": 5.104, "b": 5.108, "c": 13.165, "alpha": 89.69, "beta": 90.08, "gamma": 60.35}, "sites": [["V", "1a", 0, 0, 0], ["V", "1a", 0.0109, 0.9877, 0.4968], ["V", "1a", 0.3495, 0.3177, 0.8323], ["V", "1a", 0.3905, 0.3148, 0.3308], ["V", "1a", 0.6599, 0.6745, 0.6651], ["V", "1a", 0.6929, 0.6449, 0.1662], ["O", "1a", 0.2735, 0.1088, 0.9049], ["O", "1a", 0.4526, 0.5998, 0.7386], ["O", "1a", 0.6053, 0.4337, 0.2363], ["O", "1a", 0.6828, 0.0971, 0.4019], ["O", "1a", 0.7948, 0.9225, 0.0744], ["O", "1a", 0.9398, 0.78, 0.5713], ["F", "1a", 0.0252, 0.6051, 0.2444], ["F", "1a", 0.0438, 0.4088, 0.7301], ["F", "1a", 0.0839, 0.6987, 0.8978], ["F", "1a", 0.0962, 0.2673, 0.4041], ["F", "1a", 0.2866, 0.6814, 0.4054], ["F", "1a", 0.3538, 0.9582, 0.5727], ["F", "1a", 0.3864, 0.7363, 0.0626], ["F", "1a", 0.4192, 0.0178, 0.234], ["F", "1a", 0.6338, 0.0113, 0.742], ["F", "1a", 0.6872, 0.2877, 0.9105], ["F", "1a", 0.7537, 0.3688, 0.5643], ["F", "1a", 0.9773, 0.3338, 0.0768]], "relaxed_in": "r²SCAN+U (U = 1 eV on V)", "starting_structure": "a calculated one from the Materials Project"}, "ground_state": {"method": "r²SCAN+U", "program": "dft", "energy_above_hull_meV_per_atom": 20}, "notes_on_the_results": {"notes": ["By their coarse meshes of k-points, the list's energies can be several meV off.", "The crystal lies 20 meV per atom above another structure of this formula, one from our own calculations in space group Cc.", "Spins are parallel out to 3.53 Å, and opposed in all of the V1–V6 pairs at 3.62 Å and in all of the V3–V5 pairs at 3.62 Å. The pairs that O or F bridges at over 140° are V–O–V at 3.51 to 3.68 Å (156 to 161°), half opposed; and V–F–V at 3.69 to 3.78 Å (145 to 155°), 4/7 opposed.", "This is the lowest state found from 49 collinear starts. The list's distances and energies, per V, are from rougher runs with fewer k-points, on the structure relaxed from parallel spins. With the full k-points, and relaxed only where that promised a gain, this state lies 3.4 meV per V below parallel spins. Relaxing this order promised next to no gain, so its structure is the one to which the parallel start relaxed. The list leaves out further states, from −2.5 up.", "The electrons with a U may settle in several states, and this is the lowest that a search found in this cell."]}}